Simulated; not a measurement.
{"formula": "BaCu7Zn5", "space_group": "Imm2", "property": "orbital make-up of the electronic states", "method": {"name": "r²SCAN, with Löwdin's projections of the states", "program": "our DFT code", "known_error": "In our tests on 61 crystals, our DFT code and VASP agreed within 0.05 eV on a centre and 1 point on a share nine times in ten, but another choice of orbitals often changes a share by 10 to 60% of itself, and typically moves a centre by 0.1 eV, or by 0.3 for an early metal's d and 0.7 for a metal's p."}, "notes": ["Our DFT code projects the states on free atoms' orbitals, made orthogonal by Löwdin's method, and our own script averages over energy, so counts and shares are approximate.", "A shell's centre is the mean energy of the middle 80% of its filled states, over all its element's atoms, and its marks are the means around their 10% and 90% points. Its count includes its share of the bonds, so a formally empty shell has one too.", "In our tests against measurement (in arXiv:1505.05245 and arXiv:2007.11150), r²SCAN put the d states of Zn and Cd 1.6 to 3.2 eV too high.", "Energies are from the Fermi level, and states are counted down to −12 eV, or −17 for Ba 5p and Zn 3d. A shell may have gaps between its marks, so its centre is a mean and needn't be a level. Weight in a distant band can pull a mark far out, and the centre too.", "Densities of states are of both spins, and are converged to about 5%, except beside narrow peaks and in dips. Those at the Fermi level are averaged over about 0.1 eV, so beside a steep edge they take in its tail.", "The empty d shell of Ba is projected on for the shares, and not for the counts.", "The d shell of Ba is wide enough to take in part of the neighbours' states, so its weight at the Fermi level can be too high.", "These states are calculated without spin–orbit coupling, which would split Ba 5p."], "caution": "Some of these results are doubtful; see the notes after them.", "values": {"filled_shells": {"Ba 5p": {"electrons_per_atom": 6.0, "centre_eV": -13.25, "lower_mark_eV": -13.3, "upper_mark_eV": -12.2}, "Cu 3d": {"electrons_per_atom": 9.8, "centre_eV": -3.02, "lower_mark_eV": -4.1, "upper_mark_eV": -2.2}, "Zn 3d": {"electrons_per_atom": 10.0, "centre_eV": -7.64, "lower_mark_eV": -8.2, "upper_mark_eV": -7.1}}, "states_at_the_fermi_level_per_eV_per_atom": 0.41, "mean_states_per_eV_per_atom_in_ranges_from_the_fermi_level": {"−1.5 to 0 eV": 0.35, "−0.3 to 0 eV": 0.42, "0 to 0.3 eV": 0.35, "0 to 1.5 eV": 0.33}, "shares_at_the_fermi_level_percent": {"Ba 5d": 21, "Cu 3d": 14, "Zn 3d": 1, "the rest": 64}, "states_at_the_fermi_level_per_eV_per_atom_of_its_element": {"Ba 5d": 1.14, "Cu 3d": 0.11, "Zn 3d": 0.01}}, "structure": {"cell": {"a": 4.85, "b": 9.066, "c": 8.985}, "sites": [["Ba", "2a", 0, 0, 0], ["Cu", "2a", 0, 0, 0.3626], ["Cu", "2a", 0, 0, 0.6435], ["Cu", "2b", 0, 0.5, 0.2412], ["Cu", "4d", 0, 0.2368, 0.5047], ["Cu", "4d", 0, 0.3582, 0.0061], ["Zn", "2b", 0, 0.5, 0.7641], ["Zn", "8e", 0.2512, 0.2469, 0.7545]], "relaxed_in": "r²SCAN", "starting_structure": "a guess, made by putting other elements into a known structure and scaling its cell"}, "ground_state": {"method": "r²SCAN", "program": "our DFT code", "energy_above_hull_meV_per_atom": 114, "magnetic_order": "none"}, "notes_on_the_results": {"notes": ["Within 1.5 eV of the Fermi level the density of states, per eV and atom and averaged over about 0.1 eV, is highest (0.44) at the lower end of that range. Within 1.5 eV of the Fermi level it is lowest (0.25) at −0.85 eV.", "The rest of the states lies in shells that aren't named, such as most elements' outer s, or in no orbital, as between the atoms. At the Fermi level it is so large that the named shells are a poor description. Most metals' empty p shells aren't projected on, so their neighbours' counts and shares take in part of that weight."]}, "run_times": {"this_property": ["Our DFT code, r²SCAN single point with density of states, 2 runs (13 atoms, 8×8×8 k-mesh, 15×15×15 k-mesh for the density of states): 3.9 to 4.6 min each on 16 vCPUs (Intel Xeon).", "Of these, the runs added for the analysis of the shells (methods run: r²SCAN) used 74 vCPU-minutes.", "Of these, the runs added for the analysis of the Fermi level (methods run: r²SCAN) used 62 vCPU-minutes.", "A calculation may also rest on runs that weren't added for it."]}}